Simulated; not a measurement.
{"formula": "MgPdO3", "space_group": "R3c", "property": "refractive index and optical absorption", "method": {"name": "r²SCAN by independent particles, moved to HSE06's gap, without excitons, local fields, phonons or spin–orbit coupling", "program": "dft", "known_error": "In our tests on 54 crystals with direct gaps over 1.2 eV, it missed the refractive index measured below the gap by 3% on average, while Abbe numbers were about a quarter too high, and absorption near the edge was often only half the measured."}, "notes": ["The onsets share the error of HSE06's gap. We have no test on such crystals, and in our tests on nine compounds of Pd, Pt or Ir without moments, none an oxide, fluoride or chloride, HSE06 missed the measured gap by 0.3 eV on average, either way.", "Coordinates of k are in the reciprocal axes of the conventional cell."], "caution": "Some of these results are doubtful; see the notes after them.", "structure": {"cell": {"a": 5.121, "c": 13.665}, "sites": [["Mg", "6a", 0, 0, 0], ["Pd", "6a", 0, 0, 0.2026], ["O", "18b", 0.0372, 0.3626, 0.2724]], "relaxed_in": "r²SCAN", "starting_structure": "a calculated one from the Open Quantum Materials Database"}, "values": {"refractive_index_at_long_wavelengths": 2.92, "electronic_permittivity": 8.53, "refractive_index_at_589_nm": 3.42, "refractive_index_at_589_nm_by_polarisation": {"across c": 3.38, "along c": 3.52}, "birefringence_at_long_wavelengths": 0.108, "birefringence_at_589_nm": 0.14, "abbe_number": null, "onset_of_direct_absorption_at_1_per_μm_eV": 2.31, "onset_above_band_gap_eV": 0.17, "onset_of_direct_absorption_at_10_per_μm_eV": 2.58, "direct_absorption_at_589_nm_per_μm": 0, "efficiency_of_an_ideal_solar_cell_0.5_μm_thick_by_direct_absorption_percent": 16.1}, "ground_state": {"method": "r²SCAN", "program": "dft", "energy_above_hull_meV_per_atom": 33, "magnetic_order": "none"}, "notes_on_the_results": {"notes": ["Every transition is moved up by 1.12 eV, which makes the least direct gap 2.14 eV, as in HSE06. That is also its band gap.", "The transition across r²SCAN's least direct gap, at the zone-boundary point k = (0, 0.5, 1), is weak: its Kane energy 2|p|²/m is 0.02 eV, as a mean over polarisations (0.03 across c and 0.00 along c). The first transition at that point whose mean Kane energy is 1 eV or more lies 2.61 eV higher.", "Some polarisation reaches 1 per μm at 2.24 eV, and at 2.51 eV all of them do, a spread of 0.28 eV. By axis, it is first reached at 2.24 eV across c and 2.51 eV along c.", "Up to 9 eV, the mean ε₂, smoothed, has peaks of 14 at 3.3 eV and 15 at 4.1 eV.", "The mean index rises by 0.7819 from 656 to 486 nm, for an Abbe number of 3.1, which doesn't count, since the crystal absorbs at or near those wavelengths.", "Sunlight (AM1.5G) offers 11.8 mA/cm² above the band gap of 2.14 eV, of which a film 500 nm thick on a mirror, with no reflection at its front, absorbs 9.5. With only the radiative loss of a perfect absorber with that gap, a film's efficiency would be 16.1%. That is as uncertain as the absorption near the edge.", "The shift exceeds the gap that it corrects, so the strength of the absorption near the edge is uncertain.", "The remaining notes are on the crystal's structure and ground state.", "In our tests on compounds of Rh, Ir, Pd, Pt or Au with oxygen or a halogen, so narrow a gap in r²SCAN was typically 45 to 65% narrower than HSE06's, which may itself be too wide."]}, "run_times": {"this_property": ["HSE06 single point with band energies (10 atoms, 196 k-points, bands at 2 k-points): 45 s on 16 vCPUs (AMD EPYC).", "r²SCAN single point with independent-particle optics, 2 runs (10 atoms, 196 k-points): 13 s (1 k-point for the optics, 23 empty bands) and 3.0 min (36 empty bands) on 4 vCPUs (AMD EPYC).", "Together these used 25 vCPU-minutes."]}}